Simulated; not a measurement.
{"conductor": "Ir (fcc)", "boundary": "Σ3 (111)[1-10] symmetric tilt boundary (the coherent twin)", "disorientation_deg": 60.0, "guest": "Ta", "series": ["The resistance that guests add to the Σ3 (111)[1-10] symmetric tilt boundary of Ir (fcc)", "The resistance that Ta adds to conductors' grain boundaries"], "method": "Landauer transmission at zero bias between two semi-infinite perfect crystals, from plane-wave PAW DFT in our DFT code, in r²SCAN, PBEsol, LAK (the meta-GGA of Lebeda, Aschebrock and Kümmel) and PBEsol+SOC (with spin–orbit coupling), all on one structure. The junction's potential comes from a slab of 69 atoms, with about 15 Å or more of each crystal, k-points that span 38 Å or more, a Gaussian smearing of 0.1 eV and no search for lower electronic states. Each crystal's potential comes from a bulk run of its own. The plane waves fade out smoothly around 570 eV in r²SCAN, 330 eV in PBEsol, 570 eV in LAK and 330 eV in PBEsol+SOC. The conductance per area, G, is averaged over the electrons' energies at 300 K, with the atoms at rest, and is summed over 1,085 inequivalent k-points in r²SCAN, which the program refined. With G₁ and G₂ the perfect crystals' ballistic conductances, the specific resistance is 1/G − (1/G₁ + 1/G₂)/2, a formula that takes the arriving electrons' directions to be randomised. 1 fΩ m² is 10⁻¹⁵ Ω m². Those sizes and methods are of the cell with 5.21 guests per nm². The clean boundary has the same cutoffs, in its own repeat.", "structure_found_by": "The clean boundary is flat, ordered and at 0 K. 3,887 trials on interatomic potentials, ranked by the learned potential PET-MAD, proposed its forms. r²SCAN relaxed the best in a periodic bicrystal, whose boundaries are about 13 Å apart, and this is the lowest that ended soundly, or the simplest that ties with it. It was then set between two perfect crystals at r²SCAN's lattice, which were held at the offset of that bicrystal's grains, and r²SCAN relaxed the 20 Å between them again, in a slab with about 7 Å or more of each. At 1.3 guests per nm², a learned potential proposed the guest's sites, r²SCAN relaxed 2 of them, and the lowest sound one was taken. Each denser cell starts from that site in a smaller repeat, with no new search, so it needn't be the lowest form at its coverage, and whether it would form wasn't calculated. Every cell was relaxed as a bicrystal with guests at one of its two boundaries, whose grains could part and slide, and then between perfect crystals as the clean one was. The guests are an ordered array, and not a random one. The dilute guest had no moment over 0.1 μB, so no cell has spin.", "tests": "On 15 ordered grain boundaries in 11 conductors, 25 Å of each crystal in the slab changed the resistance by at most 0.5%. Relaxing a region about 10 Å thicker around each of those boundaries changed its resistance by at most 2%. As a second code, SIESTA with TBtrans repeated 200 of our smaller ordered boundaries in PBEsol, on the same structures and by the same formula. Of those, 95 had a guest, and 183 were drawn at random. It gave no result on 2 more. Our DFT code's whole resistance differed from SIESTA's by a median 1.3%, and by at most 20%. In seven null tests, in which the guest was the host's own atom in a shaken supercell, the resistance came within 1.5% of the clean boundary's, and our margin for a real change is twice that. Without the refined run, what the guests add in the main method moved by a median 0.2% of the clean boundary's resistance, and by at most 3%, in 51 cells of 19 cases. A null test at copper's coherent twin was then 3.6% off, so without that run the margin is 7% at a boundary that reflects under a tenth.", "lab_check": "We found no usable measurement of what a known amount of an impurity adds to a boundary's resistance. On elemental metals' clean boundaries this method missed its lab check, as in earlier studies, since real polycrystals resisted up to several times as much.", "the_dilute_site": {"about": "In r²SCAN, PBEsol and RPBE, on r²SCAN's structures, scaled to each method's lattice, at a fixed length and at 0 K. A negative energy favours the boundary over the guest's lowest site in the bulk. In 20 tests, twice the area moved such an energy by about 0.04 eV on average (3 to 6% of the mean size), and by 0.2 eV at most. The lab check above isn't of these energies.", "sort": "in place of Ir", "distance_from_the_boundary's_plane_A": 2.19, "segregation_energy_eV": {"r²SCAN": -0.11, "PBEsol": -0.11, "RPBE": -0.1}}, "by_coverage": [{"guests_per_nm2": 1.3, "guests'_spacing_along_their_rows_and_between_those_A": [9.4, 8.2], "doubts": ["Some of these results are doubtful; see the notes after them."], "results": {"r²SCAN": {"specific_resistance_fOhm_m2": 0.184, "conductance_per_fOhm_m2": 1.404, "perfect_crystal's_ballistic_conductance_per_fOhm_m2": 1.89, "percent_of_channels_reflected": 25.8, "program's_estimate_of_the_k_sum's_error_in_the_conductance_percent": 0.8}, "PBEsol": {"specific_resistance_fOhm_m2": 0.178, "conductance_per_fOhm_m2": 1.428, "perfect_crystal's_ballistic_conductance_per_fOhm_m2": 1.92, "percent_of_channels_reflected": 25.5, "program's_estimate_of_the_k_sum's_error_in_the_conductance_percent": 0.6}, "LAK": {"specific_resistance_fOhm_m2": 0.191, "conductance_per_fOhm_m2": 1.373, "perfect_crystal's_ballistic_conductance_per_fOhm_m2": 1.86, "percent_of_channels_reflected": 26.2, "program's_estimate_of_the_k_sum's_error_in_the_conductance_percent": 0.8}, "PBEsol+SOC": {"specific_resistance_fOhm_m2": 0.218, "conductance_per_fOhm_m2": 1.299, "perfect_crystal's_ballistic_conductance_per_fOhm_m2": 1.81, "percent_of_channels_reflected": 28.4, "program's_estimate_of_the_k_sum's_error_in_the_conductance_percent": 0.9}}, "clean_boundary's_specific_resistance_fOhm_m2": {"r²SCAN": 0.0979, "PBEsol": 0.0965, "LAK": 0.0996, "PBEsol+SOC": 0.138}, "added_resistance_fOhm_m2": {"r²SCAN": 0.0857, "PBEsol": 0.0818, "LAK": 0.0913, "PBEsol+SOC": 0.081}, "added_as_percent_of_the_clean": {"r²SCAN": 88, "PBEsol": 85, "LAK": 92, "PBEsol+SOC": 59}, "agreement": "All 4 methods with a value have it raise the resistance, by 59% to 92%.", "in_r²SCAN": {"guest's_neighbours_within_1.25_times_its_shortest_bonds_A": {"Ir": [2.71, 2.71, 2.71, 2.71, 2.71, 2.71, 2.72, 2.72, 2.72, 2.74, 2.74, 2.74]}, "widening_over_the_clean_boundary_A": 0.02, "grains'_slide_from_the_start_A": 0.0, "largest_change_in_a_distance_under_3.5_A_from_the_start_A": 0.0, "guest's_Bader_charge_e": 1.77}, "notes_on_the_results": {"doubts": ["In r²SCAN and PBEsol and LAK and PBEsol+SOC this cell or the clean one lacks the second, refined self-consistent run, so their difference is less sure."]}}, {"guests_per_nm2": 3.12, "guests'_spacing_along_their_rows_and_between_those_A": [4.7, 6.8], "doubts": ["Some of these results are doubtful; see the notes after them."], "results": {"r²SCAN": {"specific_resistance_fOhm_m2": 0.311, "conductance_per_fOhm_m2": 1.189, "perfect_crystal's_ballistic_conductance_per_fOhm_m2": 1.89, "percent_of_channels_reflected": 37.0, "program's_estimate_of_the_k_sum's_error_in_the_conductance_percent": 0.9}, "PBEsol": {"specific_resistance_fOhm_m2": 0.3, "conductance_per_fOhm_m2": 1.214, "perfect_crystal's_ballistic_conductance_per_fOhm_m2": 1.91, "percent_of_channels_reflected": 36.5, "program's_estimate_of_the_k_sum's_error_in_the_conductance_percent": 0.9}, "LAK": {"specific_resistance_fOhm_m2": 0.327, "conductance_per_fOhm_m2": 1.155, "perfect_crystal's_ballistic_conductance_per_fOhm_m2": 1.86, "percent_of_channels_reflected": 37.7, "program's_estimate_of_the_k_sum's_error_in_the_conductance_percent": 0.9}, "PBEsol+SOC": {"specific_resistance_fOhm_m2": 0.342, "conductance_per_fOhm_m2": 1.118, "perfect_crystal's_ballistic_conductance_per_fOhm_m2": 1.81, "percent_of_channels_reflected": 38.3, "program's_estimate_of_the_k_sum's_error_in_the_conductance_percent": 0.9}}, "clean_boundary's_specific_resistance_fOhm_m2": {"r²SCAN": 0.0979, "PBEsol": 0.0965, "LAK": 0.0996, "PBEsol+SOC": 0.138}, "added_resistance_fOhm_m2": {"r²SCAN": 0.214, "PBEsol": 0.204, "LAK": 0.227, "PBEsol+SOC": 0.205}, "added_as_percent_of_the_clean": {"r²SCAN": 218, "PBEsol": 211, "LAK": 228, "PBEsol+SOC": 149}, "agreement": "All 4 methods with a value have it raise the resistance, by 149% to 228%.", "in_r²SCAN": {"guest's_neighbours_within_1.25_times_its_shortest_bonds_A": {"Ir": [2.71, 2.71, 2.71, 2.71, 2.71, 2.71, 2.72, 2.74, 2.74, 2.74, 2.75, 2.75]}, "widening_over_the_clean_boundary_A": 0.04, "grains'_slide_from_the_start_A": 0.01, "largest_change_in_a_distance_under_3.5_A_from_the_start_A": 0.05, "guest's_Bader_charge_e": 1.76}, "notes_on_the_results": {"doubts": ["In r²SCAN and PBEsol and LAK and PBEsol+SOC this cell or the clean one lacks the second, refined self-consistent run, so their difference is less sure."]}}, {"guests_per_nm2": 5.21, "guests'_spacing_along_their_rows_and_between_those_A": [4.7, 4.1], "doubts": ["Some of these results are doubtful; see the notes after them."], "results": {"r²SCAN": {"specific_resistance_fOhm_m2": 0.403, "conductance_per_fOhm_m2": 1.075, "perfect_crystal's_ballistic_conductance_per_fOhm_m2": 1.9, "percent_of_channels_reflected": 43.3, "program's_estimate_of_the_k_sum's_error_in_the_conductance_percent": 0.9}, "PBEsol": {"specific_resistance_fOhm_m2": 0.386, "conductance_per_fOhm_m2": 1.102, "perfect_crystal's_ballistic_conductance_per_fOhm_m2": 1.92, "percent_of_channels_reflected": 42.5, "program's_estimate_of_the_k_sum's_error_in_the_conductance_percent": 0.8}, "LAK": {"specific_resistance_fOhm_m2": 0.422, "conductance_per_fOhm_m2": 1.041, "perfect_crystal's_ballistic_conductance_per_fOhm_m2": 1.86, "percent_of_channels_reflected": 44.0, "program's_estimate_of_the_k_sum's_error_in_the_conductance_percent": 0.9}, "PBEsol+SOC": {"specific_resistance_fOhm_m2": 0.433, "conductance_per_fOhm_m2": 1.018, "perfect_crystal's_ballistic_conductance_per_fOhm_m2": 1.82, "percent_of_channels_reflected": 44.0, "program's_estimate_of_the_k_sum's_error_in_the_conductance_percent": 0.7}}, "clean_boundary's_specific_resistance_fOhm_m2": {"r²SCAN": 0.0979, "PBEsol": 0.0965, "LAK": 0.0996, "PBEsol+SOC": 0.138}, "added_resistance_fOhm_m2": {"r²SCAN": 0.305, "PBEsol": 0.289, "LAK": 0.323, "PBEsol+SOC": 0.295}, "added_as_percent_of_the_clean": {"r²SCAN": 312, "PBEsol": 300, "LAK": 324, "PBEsol+SOC": 215}, "agreement": "All 4 methods with a value have it raise the resistance, by 215% to 324%.", "in_r²SCAN": {"guest's_neighbours_within_1.25_times_its_shortest_bonds_A": {"Ir": [2.72, 2.72, 2.72, 2.72, 2.72, 2.72, 2.72, 2.72, 2.72, 2.75, 2.75, 2.75]}, "widening_over_the_clean_boundary_A": 0.06, "grains'_slide_from_the_start_A": 0.0, "largest_change_in_a_distance_under_3.5_A_from_the_start_A": 0.04, "guest's_Bader_charge_e": 1.75}, "notes_on_the_results": {"doubts": ["In r²SCAN and PBEsol and LAK and PBEsol+SOC this cell or the clean one lacks the second, refined self-consistent run, so their difference is less sure."]}}], "the_boundary": {"about": "In r²SCAN, for the clean boundary in the periodic bicrystal. A bond joins atoms within 3.28 Å. An atom is disturbed if its neighbours lie, as a root mean square, over a tenth of the shortest bond from their places in either grain. So small an energy is sensitive to the k-points. ", "lattice_constants_A": [3.845, 3.845, 3.845], "energy_J_m2": 0.236, "excess_volume_A3_per_A2": 0.0, "repeat's_area_A2": 6.4, "the_boundary's_plane_is": "a mirror", "disturbed_atoms_per_nm2": 15.6, "net_bonds_missing_per_nm2": 0.0, "shortest_distances_A": {"bicrystal": {"Ir–Ir": 2.71}, "bulk": {"Ir–Ir": 2.72}}}, "structure_at_5.21_guests_per_nm2": {"guest's_place_among_the_atoms_between_counted_from_0": 11, "repeat_in_the_plane_A": [[4.0782, -2.3546, 0.0], [4.0782, 2.3546, 0.0]], "lower_crystal": {"fills_the_heights_below_A": 3.32, "vectors_A": [[1.3594, -2.3546, 0.0], [2.7188, 0.0, 0.0], [1.3594, -0.7849, 2.2199]], "atoms_A": [["Ir", 0.68, 1.178, 6.65]]}, "atoms_between_A": [["Ir", 3.399, -0.392, 4.424], ["Ir", 6.118, -0.391, 4.449], ["Ir", 0.68, -0.392, 4.424], ["Ir", 4.764, -1.173, 6.647], ["Ir", 3.393, 1.182, 6.647], ["Ir", 6.118, 1.172, 6.647], ["Ir", 2.039, 0.395, 8.898], ["Ir", 4.76, 0.392, 8.898], ["Ir", 3.397, -1.962, 8.898], ["Ir", 0.68, -0.392, 11.109], ["Ir", 3.398, -0.392, 11.109], ["Ta", 6.117, -0.392, 11.157], ["Ir", 4.734, -1.19, 13.358], ["Ir", 3.422, 1.164, 13.359], ["Ir", 2.039, -1.149, 13.359], ["Ir", 6.117, -0.391, 15.589], ["Ir", 0.679, -0.391, 15.605], ["Ir", 3.398, -0.391, 15.605], ["Ir", 4.761, 0.392, 17.81], ["Ir", 2.039, 0.398, 17.81], ["Ir", 3.395, -1.963, 17.81], ["Ir", 4.758, -1.176, 20.033], ["Ir", 3.398, 1.178, 20.034], ["Ir", 2.039, -1.176, 20.033], ["Ir", 3.398, -0.391, 22.253], ["Ir", 0.679, -0.391, 22.253], ["Ir", 6.117, -0.391, 22.254]], "upper_crystal": {"fills_the_heights_above_A": 23.367, "vectors_A": [[-1.3594, 2.3546, 0.0], [-2.7188, 0.0, 0.0], [-1.3594, 0.7849, 2.2199]], "atoms_A": [["Ir", 0.679, 1.179, 20.037]]}}, "run_times": ["r²SCAN relaxation between two leads, in our DFT code, 2 runs (15 to 45 atoms): 10 to 189 s each on 16 vCPUs (AMD EPYC, AMD EPYC 9755).", "r²SCAN relaxation of a bicrystal and its third vector, in our DFT code (144 atoms): 16 s on one H100.", "r²SCAN relaxation of a bicrystal and its third vector, in our DFT code (144 atoms): 71 s on 32 vCPUs (AMD EPYC 9755).", "r²SCAN relaxation between two leads, in our DFT code, 2 runs (75 to 180 atoms): 15 to 36 s each on one H100.", "r²SCAN transmission in our DFT code, 2 runs (115 to 276 atoms): 106 to 534 s each on one H100.", "PBEsol transmission in our DFT code (276 atoms): 7,703 s on 32 vCPUs (AMD EPYC).", "LAK transmission in our DFT code, in which at least one calculation stopped for want of memory: 744 s on 32 vCPUs (Intel Xeon).", "LAK transmission in our DFT code, 2 runs (115 to 276 atoms): 111 to 566 s each on one H100.", "PBEsol+SOC transmission in our DFT code, 4 runs (23 to 276 atoms): 32 to 2,842 s each on one H100.", "r²SCAN transmission in our DFT code, 2 runs (23 to 69 atoms): 168 to 2,274 s each on 16 vCPUs (Intel Xeon, Intel Xeon 6975P-C).", "PBEsol transmission in our DFT code, 2 runs (23 to 69 atoms): 119 to 1,394 s each on 16 vCPUs (AMD EPYC, Intel Xeon).", "LAK transmission in our DFT code, 2 runs (23 to 69 atoms): 182 to 1,594 s each on 16 vCPUs (AMD EPYC, Intel Xeon 6975P-C).", "r²SCAN relaxation of a bicrystal and its third vector, in our DFT code, 4 runs (36 to 60 atoms): 13 to 106 s each on 16 vCPUs (AMD EPYC, Intel Xeon 6975P-C).", "PBEsol transmission in our DFT code (115 atoms): 86 s on one H100."]}